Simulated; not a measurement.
{"formula": "ScCo2Al", "space_group": "Fm-3m", "property": "optical response and colour of a metal", "method": {"name": "r²SCAN", "program": "dft", "known_error": "In our tests on 21 metals, its reflectance near 633 nm missed the measured one by 4 percentage points in the median, but by 19 to 28 in copper, TiN and AuAl₂, and in an earlier test by 38 in VN."}, "notes": ["The spectrum is that of independent particles, without local fields or spin–orbit coupling. The free electrons' damping isn't calculated, but taken as 0.1 eV. The transitions between bands are smeared by 0.1 eV, and their lifetimes, which would smooth peaks and dips, are left out.", "A reflectance is a flat surface's at normal incidence, and the colour is that of its mirror reflection in daylight. They and ε are means over polarisations. The film is free-standing and has that mean ε, and the sunlight is AM1.5G. The sphere is far smaller than the wavelength, and a value for a range is a mean over photon energy.", "These are the figures of the magnetic order that is given, and can change much with that order. The plasma energy and colour can be far off if the moments are false. Its magnetic order, with its orbitals, has less symmetry than the structure, and so adds to any difference between polarisations. Domains, or warmth, would average that part out.", "The lowest plasmon is taken as the first energy at which ε₁ rises through zero with an ε₂ under 2, or under 5 if that zero is sharp. The strongest peak of energy loss can lie far higher. Over 8 eV ε₁ often grazes zero, so the plasmon can be many eV wide, and another zero could have counted. Its energy hasn't been tested against measurement.", "The remaining notes are on the crystal's structure and ground state.", "r²SCAN puts the magnetic metals Cr, Fe and Co too low in energy beside many of their compounds, so one that has been made can seem unstable, most of all where that element is among its competing phases.", "r²SCAN can give a metal moments that are too large, or that the real one lacks, and can choose the wrong order."], "caution": "The crystal's structure or ground state is in some doubt; see the notes after the results.", "structure": {"cell": {"a": 5.948}, "sites": [["Sc", "4a", 0, 0, 0], ["Co", "8c", 0.25, 0.25, 0.25], ["Al", "4b", 0.5, 0.5, 0.5]], "relaxed_in": "r²SCAN", "starting_structure": "a calculated one from the Open Quantum Materials Database"}, "values": {"unscreened_plasma_energy_of_free_electrons_eV": 3.25, "polarisation_of_plasmon_and_onset": "in the direction in which the crystal conducts best", "lowest_plasmon_eV": 15.83, "interband_onset_eV": null, "reflectance_percent": {"450 nm": 48, "550 nm": 49, "633 nm": 51, "650 nm": 51}, "permittivity_at_633_nm": {"ε1": 4.4, "ε2": 20}, "interband_ε2": {"0.5 eV": 43, "0.75 eV": 24, "1 eV": 18, "1.25 eV": 21, "1.5 eV": 21, "2 eV": 20, "3 eV": 13, "5 eV": 12}, "colour_CIELAB": {"L*": 76, "a*": 1, "b*": 2, "C*": 2}, "sunlight_absorbed_by_an_opaque_piece_percent": 48, "daylight_through_a_10_nm_film_percent": 25, "width_of_hyperbolic_range_eV": null, "absorption_of_a_small_sphere_in_water_um2_per_um3": {"400 to 700 nm": 15, "700 to 1350 nm": 5.8}, "mean_interband_ε2_from_800_to_2500_nm": 23}, "ground_state": {"method": "r²SCAN", "program": "dft", "energy_above_hull_meV_per_atom": 4, "magnetic_order": "antiferromagnetic", "kind_of_order_is_decided_in_this_method": false}, "notes_on_the_results": {"notes": ["The free electrons' plasma energy is 3.25 eV (3.7 along a, 3.7 along b and 2.0 along c). The plasmon is given for light polarised in the direction in which the crystal conducts best. That polarisation's ε₁ first rises through zero at 1.14 eV, but with an ε₂ of 13 that is too damped to count as a plasmon. The lowest zero that is sharp, or has little loss, is the plasmon at 15.83 eV.", "Up to 8 eV, the mean ε₂ of the transitions between bands has a local peak of 13 at 4.7 eV. For light polarised in the direction in which the crystal conducts best, the ε₂ of the transitions between bands is already over 1 at 0.3 eV, the lowest energy that is looked at, so no onset is given. A clear window, in which it stays under 1 just above the plasmon, is looked for only where the plasmon lies under 5 eV.", "The absorption of a small sphere of it in water has no strong, clear peak between 0.5 and 5 eV, but rises to 44 μm² per μm³ by 5 eV. The sphere's plasmon needs ε₁ near −3.5 and a small ε₂.", "From 0.3 eV, the lowest energy that is looked at, to 1.13 eV, ε₁ is negative for one polarisation and positive for another, and that is the widest of several such stretches. But to count as hyperbolic it has to be larger in size than ε₂ in both, and no such range is 0.05 eV wide. Within that stretch it comes nearest at 0.64 eV, where ε is −38 + 33i along a and 25 + 31i along c.", "The order of its spins splits polarisations that the structure makes alike, so its contrast between polarisations and any hyperbolic range may owe something to that order, and aren't given as values.", "The remaining notes are on the crystal's structure and ground state.", "The magnetic order is undecided, since the lowest states are too close to rank with confidence.", "In its magnetic order, a distortion strains the crystal by up to 0.6%, which is averaged out in the structure that is given."]}, "run_times": {"this_property": ["r²SCAN single point with independent-particle optics (8 atoms, 2,048 k-points, 114 bands, k·p interpolation between the k-points, spin-polarised): 1.7 min on 16 vCPUs (AMD EPYC)."]}}